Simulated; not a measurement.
{"formula": "SrCu2(BO3)2", "space_group": "I-42m", "property": "thermal expansion", "method": {"name": "the quasi-harmonic approximation to first order (Grüneisen's relation), by finite displacements in r²SCAN", "program": "The DFT code for the forces and stresses, with our own scripts for the phonons and their sums", "known_error": "In our test of r²SCAN on 31 insulators without moments, mostly simple and all bonded in three dimensions, which left out unsettled results, the mean coefficient near 300 K was typically 9% from the measured one, and nine in ten were within 20%."}, "notes": ["Wavevectors q are in the reciprocal axes of the conventional cell.", "The remaining notes are on the crystal's structure and ground state.", "A non-collinear magnetic order, of which none was calculated, may be lower.", "r²SCAN can choose the wrong magnetic order, or give one to a crystal that really has none."], "caution": "The crystal's structure or ground state is in some doubt; see the notes after the results.", "structure": {"cell": {"a": 8.999, "c": 6.682}, "sites": [["Sr", "4c", 0, 0.5, 0], ["Cu", "8i", 0.1148, 0.1148, 0.2233], ["B", "8i", 0.2042, 0.2042, 0.7581], ["O", "8i", 0.0982, 0.0982, 0.787], ["O", "16j", 0.1462, 0.328, 0.2447]], "relaxed_in": "r²SCAN", "starting_structure": "a measured one from the Crystallography Open Database"}, "values": {"mean_linear_expansion_at_300_K_1e-6_per_K": null}, "ground_state": {"method": "r²SCAN", "program": "dft", "energy_above_hull_meV_per_atom": 35, "magnetic_order": "antiferromagnetic"}, "notes_on_the_results": {"notes": ["The expansion isn't settled, since its modes vary too much over the zone: a set of wavevectors and a finer one give mean linear coefficients of 10.1 and 9.0 × 10⁻⁶/K, and differ by up to 4.7 along an axis. The numbers that follow may be far off, and aren't counted as results. The phonons are frozen waves at 2 special wavevectors, in supercells of up to 44 atoms, with the crystal pulled and pushed by up to 0.8%. As a check, a set that samples the zone more coarsely (one special wavevector, in a supercell of 44 atoms) gives a mean coefficient of 10.1 × 10⁻⁶/K and a mean Grüneisen parameter of 0.79, both at 300 K. Along an axis the two sets' coefficients differ by up to 4.7 × 10⁻⁶/K. Both sets were chosen by the learned potential PET-OMat, which gives 11.7 × 10⁻⁶/K for the mean coefficient at 300 K, on a structure that the potential relaxed and DFT didn't.", "At 300 K the mean linear coefficient is 9.0 × 10⁻⁶/K: 4.2 across c and 18.6 along c. The mean coefficient is 5.0 at 100 K, 7.9 at 200 K, 9.6 at 400 K, 10.0 at 500 K and 10.4 at 700 K. By 1000 K its length along an axis has changed by over 1.7%, beyond which this first-order theory isn't trusted. At face value, and if the crystal stays solid, it gives 10.7 at 1000 K, 10.8 at 1300 K and an average of 10.2 from 300 to 1000 K, which isn't counted as a result. The modes and the stiffness are kept as at 0 K, so above 300 K a real crystal's coefficient usually rises further than these do.", "At 300 K the coefficient is the mean Grüneisen parameter, 0.70, times the heat capacity, 2.25 J/(K cm³), over three times the bulk modulus, 58.6 GPa by Reuss's bound, all at the volume that zero-point motion gives at 0 K. The first two multiply to the thermal pressure coefficient, by which the pressure rises at fixed volume: 1.58 MPa/K. The full quasi-harmonic approximation, which lets the crystal soften as it swells, gives 9.5 × 10⁻⁶/K, and in insulators tends to overshoot. Here the full approximation takes each frequency as a straight line in the strain. In our test on seven cubic crystals, a fifth to a third of its rise over the first-order value came from that simplification.", "The lowest third of the modes, at 125 cm⁻¹ on average and with 39% of their kinetic energy on O, have a Grüneisen parameter of 0.85, and add 5.2 × 10⁻⁶/K to the mean coefficient. For the middle third (358 cm⁻¹, 68% on O) those are 0.72 and 3.5, and for the highest (952 cm⁻¹, 56% on O) 0.17 and 0.3. In the coarser set of wavevectors the parameters differ from these by up to 0.17, and the frequencies by up to 2%. Modes with a negative Grüneisen parameter cancel 10% of what the rest adds. In the coarser set that share is 5%.", "If the cell were held, the thermal pressure would grow by 2.02 across c and 1.48 along c, in MPa/K. The compliances that turn that into strain, at the volume of 0 K, are S₁₁ + S₁₂ = 3.35, S₁₃ = −1.71 and S₃₃ = 17.2 per TPa.", "Zero-point motion changes the static crystal's volume by +0.74%, and warming to 300 K by a further +0.52%, which makes 12.45 Å³ per atom. That takes the bulk modulus from the static crystal's 61.0 GPa to 57.1. The heat capacity at 300 K is 16.8 J/(K·mol of atoms) at constant volume, and 16.9 at constant pressure.", "The calculated modes' frequencies follow, in cm⁻¹ at the volume of 0 K, with each one's Grüneisen parameter under an even pressure in brackets. At q = (1/2, 1/2, 0), which stands for 50.0% of the zone: 36 (−3.44), 50 (0.62), 50 (2.19), 83 (−1.28), 92 (0.87), 95 (1.78), 98 (0.95), 105 (0.37), 105 (0.18), 107 (0.01), 116 (1.29), 120 (−0.37), 131 (0.76), 144 (1.73), 147 (1.97), 148 (1.43), 159 (1.34), 161 (0.68), 170 (0.89), 179 (0.81), 193 (0.91), 208 (2.24), 216 (0.48), 225 (1.71), 229 (1.98), 232 (0.35), 241 (0.42), 254 (0.29), 261 (0.14), 272 (1.23), 279 (0.85), 283 (1.05), 328 (0.57), 353 (0.57), 370 (0.49), 376 (0.60), 421 (0.60), 421 (0.62), 461 (0.52), 462 (0.54), 464 (0.44), 473 (0.42), 631 (0.24), 633 (0.26), 653 (0.28), 657 (0.29), 672 (0.27), 674 (0.31), 679 (−0.21), 680 (−0.20), 685 (0.27), 696 (0.34), 2 × 709 (−0.08), 932 (0.27), 937 (0.29), 951 (0.27), 953 (0.28), 1215 (0.24), 1217 (0.25), 1236 (0.28), 1259 (0.30), 1326 (0.28), 1346 (0.29), 1360 (0.24), 1408 (0.28). At q = (1/2, 0, 1/2), which stands for 50.0% of the zone: 46 (−1.78), 57 (3.10), 79 (0.43), 83 (0.47), 96 (0.98), 98 (0.35), 104 (1.13), 110 (0.50), 110 (1.84), 115 (1.25), 134 (1.79), 135 (1.46), 147 (1.20), 150 (0.58), 153 (1.35), 157 (1.52), 160 (0.41), 161 (0.45), 166 (0.95), 167 (0.78), 192 (1.78), 193 (1.78), 203 (1.48), 204 (1.43), 236 (0.95), 237 (0.91), 250 (0.66), 251 (0.86), 255 (0.61), 261 (0.39), 301 (0.77), 301 (0.76), 325 (0.72), 326 (0.71), 390 (0.51), 390 (0.52), 428 (0.53), 430 (0.54), 442 (0.48), 445 (0.49), 2 × 463 (0.50), 627 (0.25), 628 (0.26), 660 (0.26), 661 (0.26), 674 (0.29), 676 (0.28), 682 (0.25), 684 (0.24), 698 (−0.06), 699 (−0.08), 702 (−0.08), 703 (−0.08), 2 × 935 (0.28), 2 × 952 (0.27), 2 × 1216 (0.27), 2 × 1246 (0.26), 1325 (0.28), 1327 (0.28), 1365 (0.24), 1382 (0.25).", "In DFT the crystal has no imaginary mode at the wavevectors that were calculated for these numbers, near the volume that zero-point motion gives it. It is stable throughout the zone in the learned potential PET-OMat, on a structure that the potential relaxed and DFT didn't. Left out are defects, melting and other changes of phase, and any anharmonicity beyond the modes' shift with strain. The spins are held in their order of 0 K at every temperature, so the change of volume as that order is lost, as in Invar, is left out too, as is their heat capacity. Heat's excitation of an ion's low-lying d or f levels isn't calculated, so where such levels are unequally filled the axes can be far off.", "A separate calculation of its harmonic spectrum, by frozen waves, found no imaginary mode at its own wavevectors.", "The remaining notes are on the crystal's structure and ground state.", "Without a U, the gap in r²SCAN of a compound with moments on an open d shell can be several times too narrow."]}, "run_times": {"this_property": ["The learned potential PET-OMat, relaxation, and quasi-harmonic phonons in supercells (22-atom unit cell): 5.4 min on 4 vCPUs (AMD EPYC).", "r²SCAN single point, 442 runs (spin-polarised): from 22 s (22 atoms, 96 k-points) to 5.1 min (44 atoms, 60 k-points) on 16 vCPUs, summing to 16 h.", "Together these used 251 vCPU-hours."]}}